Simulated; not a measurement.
{"material": "Cmcm CaAg(001) on P-3m1 Sb₂Te(0001)", "family": "joints between two conductors", "design": {"substrate": "Sb2Te", "film": "CaAg", "fit": 1}, "method": "One abrupt interface between two stoichiometric slabs in vacuum, at 0 K, with the film strained to the substrate. Indices are on the axes of each space group's standard setting. Each crystal was relaxed beforehand in r²SCAN+rVV10 in VASP. The learned potential PET-MAD ranked its faces and endings, and with D3 chose the arrangement, and but for magnetic metals and some other magnets set the film's thinning and inner displacements and each slab's far face, which DFT holds as they are. r²SCAN+rVV10 in our DFT code (PAW, 480 eV, dipole correction) relaxed up to 6 Å on each side of the interface, and the same atoms of each slab alone, for up to three pairs of endings. The values are those of the pair with the highest work of separation less the cost of its two cuts, which is the potential's less what the bare slabs gain in DFT.", "check_against_measurements": {"summary": "The works were compared with published values for 30 pairs. The 6 pairs of solid elements, whose values rest on estimated surface energies, were 0.27 J/m² off (root mean square), but the 24 of a metal on a carbide, nitride or boride, mostly measured as liquid drops and then raised by 28% (the median by which the solid metals' calculated surface energies exceed their liquids' measured surface tensions), were 1.3 J/m² too high on average, and their differences hardly beat predicting none (1.15 against 1.26 J/m²). The work functions of 41 faces, nearly all of elements, were 0.31 eV off, and 0.11 eV too low on average. Works between other compounds, and the distance, are unchecked. About a fifth of the library was added after this comparison: most of its magnets, ordered alloys and semimetals, every crystal of over 24 atoms, and those with Pr, Nd or a noble gas.", "properties": {"work of separation": {"bar": "missed, with an error in a change of 1.18 J/m², against a bar of 0.45 and 1.44 for predicting no change", "least_change_taken_as_resolved": "1.45 J/m²"}, "contact potential": {"bar": "missed, with an error in a change of 0.41 eV, against a bar of 0.30 and 0.82 for predicting no change", "least_change_taken_as_resolved": "0.45 eV"}}}, "warnings": ["Nothing tests how far the two crystals would react in time, or whether this interface could be grown. Other faces, endings or oxygen contents can give very different values."], "caution": "Some of these results are doubtful; see the notes after them.", "substrate": {"formula": "Sb2Te", "space_group": "P-3m1", "lattice_lengths_A": [4.316, 4.316, 17.768], "face": "(0001)", "cells_in_the_ending": 1, "outer_planes_before_relaxing": "Te, Sb at 1.7 Å", "on_the_relaxed_bare_face": "each element's outermost atom lies at a depth of 0.0 Å for Te and 1.7 Å for Sb", "bare_work_function_eV": 4.4}, "film": {"formula": "CaAg", "space_group": "Cmcm", "lattice_lengths_A": [3.979, 11.276, 4.695], "face": "(001)", "cells_in_the_ending": 1, "outer_planes_before_relaxing": "CaAg, CaAg at 2.3 Å", "on_the_relaxed_bare_face": "each element's outermost atom lies at a depth of 0.0 Å for Ca and 0.0 Å for Ag", "note": "The lattice lengths are the unstrained crystal's, and the bare levels the strained film's.", "bare_work_function_eV": 3.17}, "fit": "5 cells of CaAg(001) on 7 of Sb₂Te(0001), with [5-10] along [5-4-10], in 112.9 Å² and 113 atoms; the film is strained by +1.3% and −0.6% in the plane and −0.3% along its normal", "values": {"work_of_separation_J_per_m2": 1.62, "shortest_distance_across_A": 2.76, "contact_potential_eV": -1.23}, "standard_errors": {"contact_potential_eV": 0.06}, "definitions": {"work_of_separation_J_per_m2": "The energy to part the interface into two relaxed slabs, with the film still strained.", "shortest_distance_across_A": "The shortest distance between an atom of the substrate and one of the film.", "contact_potential_eV": "The film's work function less the substrate's, on the bare faces that join.", "standard_errors": "Rough allowances for tied endings, a field in a slab, charge in r²SCAN's bands or a semimetal's gap on the k-mesh. They aren't statistical, and leave out the method's own error."}, "search": ["the learned potential PET-MAD, with D3's dispersion, relaxed 64 placings of 2 pairs of endings, and has a work of separation of 1.62 J/m² for this one", "Sb₂Te ends, before relaxing and in one cell of its face, in Te, Sb at 1.7 Å", "CaAg ends, before relaxing and in one cell of its face, in CaAg, CaAg at 2.3 Å"], "other_endings": ["in the same DFT with Sb₂Te ending in Sb, Sb at 1.5 Å, which ranks 0.51 J/m² behind: contact potential −1.18 eV and work of separation 1.11 J/m², with a bare work function of 4.35 eV for Sb₂Te and Ag–Sb nearest across (its joined cell's furthest atom, of Sb, moved 1.48 Å; less sure, for a rearranged joined cell)"], "bonding": "shortest distance across 2.76 Å (Ag–Te, the film's atom first); contacts within 1.17 times their covalent radii and 0.7 Å of both atoms' shortest: Ag–Te 10.6 per nm² at 2.76–3.24 Å, Ca–Te 15.1 per nm² at 3.01–3.43 Å, Ag–Sb 0.9 per nm² at 3.15 Å, Ca–Sb 1.8 per nm² at 3.20–3.45 Å", "structure": {"cell_A": [[-2.158, 11.213, 0.0], [-8.631, -7.475, 0.0], [0.0, 0.0, 40.32]], "symbols": "Sb Sb Sb Sb Te Sb Te Sb Te Sb Sb Sb Sb Te Sb Te Sb Te Sb Sb Sb Sb Te Sb Te Sb Te Sb Sb Sb Sb Te Sb Te Sb Te Sb Sb Sb Sb Te Sb Te Sb Te Sb Sb Sb Sb Te Sb Te Sb Te Sb Sb Sb Sb Te Sb Te Sb Te Ca Ag Ca Ag Ca Ag Ca Ag Ca Ag Ca Ag Ca Ag Ca Ag Ca Ag Ca Ag Ca Ag Ca Ag Ca Ag Ca Ag Ca Ag Ca Ag Ca Ag Ca Ag Ca Ag Ca Ag Ca Ag Ca Ag Ca Ag Ca Ag Ca Ag", "substrate_atoms": 63, "positions_from_the_learned_potential_A": [[-6.47, -3.73, 6.76], [-6.47, -1.24, 8.28], [-4.32, -2.49, 10.58], [-6.47, -3.74, 12.09], [-6.47, -1.25, 14.64], [-4.32, -2.49, 16.33], [-6.44, -3.76, 18.22], [-6.41, -0.85, 20.16], [-4.59, -1.65, 22.6], [-8.63, 0.0, 6.76], [-8.63, 2.5, 8.28], [-6.48, 1.24, 10.58], [-8.63, 0.0, 12.09], [-8.63, 2.49, 14.64], [-6.47, 1.25, 16.33], [-8.67, -0.03, 18.31], [-6.86, 1.96, 20.88], [-7.57, 1.43, 23.8], [-4.31, 0.0, 6.76], [-4.31, 2.5, 8.28], [-2.16, 1.24, 10.58], [-4.32, 0.0, 12.09], [-4.32, 2.49, 14.64], [-2.16, 1.25, 16.33], [-4.3, -0.0, 18.28], [-4.41, 3.32, 21.46], [-1.98, 1.06, 21.78], [-6.47, 3.74, 6.76], [-6.47, 6.24, 8.28], [-4.32, 4.98, 10.58], [-6.47, 3.74, 12.09], [-6.47, 6.23, 14.64], [-4.32, 4.98, 16.33], [-6.49, 3.8, 18.32], [-5.85, 5.64, 20.56], [-4.18, 6.31, 23.72], [-10.78, 3.74, 6.76], [-8.63, -4.98, 8.28], [-8.64, 4.98, 10.58], [0.0, 0.0, 12.09], [-8.63, -4.98, 14.64], [-8.63, 4.98, 16.33], [-0.04, -0.0, 18.33], [-8.6, -4.95, 19.92], [-8.4, 5.45, 22.04], [-2.15, 3.74, 6.76], [-2.15, 6.24, 8.28], [-8.64, -2.49, 10.58], [-2.16, 3.74, 12.09], [-2.16, 6.23, 14.64], [-8.63, -2.49, 16.33], [-2.14, 3.74, 18.29], [-2.22, 6.25, 20.03], [-8.79, -2.45, 21.99], [-4.31, 7.48, 6.76], [-2.15, -1.24, 8.28], [-2.16, 8.72, 10.58], [-4.32, 7.48, 12.09], [-2.16, -1.25, 14.64], [-2.16, 8.72, 16.33], [-4.25, 7.45, 18.17], [-2.06, -1.32, 20.17], [-1.89, 8.91, 21.64], [-7.45, -4.1, 33.56], [-1.24, 1.27, 33.54], [-10.2, 3.97, 31.31], [-7.78, 6.08, 31.32], [-7.5, -4.13, 29.01], [-1.3, 1.2, 29.01], [-10.19, 3.97, 26.72], [-7.77, 6.08, 26.62], [-7.72, -4.25, 24.3], [-1.29, 1.25, 24.49], [-3.99, 9.36, 33.56], [-6.42, 7.25, 33.54], [-4.59, 6.22, 31.31], [-2.17, 8.32, 31.32], [-4.04, 9.33, 29.01], [-6.48, 7.18, 29.01], [-4.62, 6.25, 26.73], [-2.21, 8.38, 26.72], [-3.96, 9.44, 23.98], [-4.72, -3.9, 24.26], [-7.02, 4.12, 33.56], [-9.44, 2.02, 33.54], [-7.61, 0.98, 31.31], [-5.19, 3.09, 31.32], [-7.07, 4.09, 29.01], [-9.5, 1.95, 29.01], [-7.57, 0.95, 26.8], [-5.15, 3.05, 26.71], [-6.42, 4.24, 24.07], [-9.8, 3.56, 23.63], [-1.4, 6.37, 33.56], [-3.83, 4.26, 33.54], [-2.0, 3.22, 31.31], [-8.21, -2.14, 31.32], [-1.46, 6.34, 29.01], [-3.89, 4.19, 29.01], [-2.02, 3.23, 26.75], [-8.22, -2.12, 26.64], [-9.88, -0.63, 24.18], [-2.42, 3.78, 23.67], [-4.43, 1.13, 33.56], [-6.85, -0.97, 33.54], [-5.02, -2.01, 31.31], [-2.6, 0.1, 31.32], [-4.48, 1.1, 29.01], [-6.92, -1.04, 29.01], [-5.04, -2.03, 26.7], [-2.62, 0.08, 26.66], [-4.39, 1.15, 24.02], [-6.83, -1.36, 24.3]], "relaxed_positions_A": [[-6.47, -3.73, 6.76], [-6.47, -1.24, 8.28], [-4.32, -2.49, 10.58], [-6.47, -3.74, 12.09], [-6.47, -1.25, 14.64], [-4.32, -2.49, 16.33], [-6.46, -3.75, 18.23], [-6.53, -0.69, 20.09], [-4.61, -1.67, 22.63], [-8.63, 0.0, 6.76], [-8.63, 2.5, 8.28], [-6.48, 1.24, 10.58], [-8.63, 0.0, 12.09], [-8.63, 2.49, 14.64], [-6.47, 1.25, 16.33], [-8.59, 0.01, 18.16], [-7.16, 2.13, 20.75], [-7.74, 1.39, 23.82], [-4.31, 0.0, 6.76], [-4.31, 2.5, 8.28], [-2.16, 1.24, 10.58], [-4.32, 0.0, 12.09], [-4.32, 2.49, 14.64], [-2.16, 1.25, 16.33], [-4.34, 0.04, 18.29], [-4.55, 2.93, 21.49], [-1.8, 0.99, 21.94], [-6.47, 3.74, 6.76], [-6.47, 6.24, 8.28], [-4.32, 4.98, 10.58], [-6.47, 3.74, 12.09], [-6.47, 6.23, 14.64], [-4.32, 4.98, 16.33], [-6.48, 3.83, 18.31], [-5.17, 5.61, 20.91], [-4.23, 6.16, 23.73], [-10.78, 3.74, 6.76], [-8.63, -4.98, 8.28], [-8.64, 4.98, 10.58], [0.0, 0.0, 12.09], [-8.63, -4.98, 14.64], [-8.63, 4.98, 16.33], [0.01, -0.03, 18.38], [-8.55, -4.93, 19.97], [-8.41, 5.55, 22.07], [-2.15, 3.74, 6.76], [-2.15, 6.24, 8.28], [-8.64, -2.49, 10.58], [-2.16, 3.74, 12.09], [-2.16, 6.23, 14.64], [-8.63, -2.49, 16.33], [-2.16, 3.68, 18.29], [-2.38, 6.19, 20.06], [-8.85, -2.44, 21.9], [-4.31, 7.48, 6.76], [-2.15, -1.24, 8.28], [-2.16, 8.72, 10.58], [-4.32, 7.48, 12.09], [-2.16, -1.25, 14.64], [-2.16, 8.72, 16.33], [-4.29, 7.49, 18.14], [-2.07, -1.27, 20.17], [-2.04, 8.74, 21.68], [-7.51, -4.15, 33.61], [-1.3, 1.22, 33.59], [-10.26, 3.92, 31.36], [-7.84, 6.02, 31.37], [-7.56, -4.18, 29.06], [-1.37, 1.15, 29.06], [-10.22, 3.88, 26.74], [-7.82, 6.04, 26.66], [-7.82, -4.25, 24.27], [-1.36, 1.23, 24.65], [-4.06, 9.3, 33.61], [-6.48, 7.2, 33.59], [-4.65, 6.16, 31.36], [-2.23, 8.27, 31.37], [-4.11, 9.27, 29.06], [-6.55, 7.13, 29.06], [-4.72, 6.19, 26.74], [-2.27, 8.3, 26.78], [-4.03, 9.36, 24.07], [-4.8, -3.95, 24.29], [-7.08, 4.07, 33.61], [-9.5, 1.96, 33.59], [-7.67, 0.93, 31.36], [-5.25, 3.04, 31.37], [-7.13, 4.04, 29.06], [-9.57, 1.89, 29.06], [-7.63, 0.89, 26.8], [-5.22, 3.02, 26.76], [-6.56, 4.15, 24.01], [-9.95, 3.67, 23.51], [-1.47, 6.31, 33.61], [-3.89, 4.21, 33.59], [-2.06, 3.17, 31.36], [-8.27, -2.2, 31.37], [-1.52, 6.28, 29.06], [-3.96, 4.14, 29.06], [-2.08, 3.21, 26.82], [-8.24, -2.15, 26.67], [-9.91, -0.77, 24.24], [-2.49, 3.67, 23.76], [-4.49, 1.08, 33.61], [-6.91, -1.03, 33.59], [-5.08, -2.06, 31.36], [-2.66, 0.04, 31.37], [-4.54, 1.05, 29.06], [-6.98, -1.1, 29.06], [-5.08, -2.08, 26.74], [-2.67, 0.02, 26.74], [-4.46, 1.08, 24.11], [-6.83, -1.35, 24.36]], "largest_force_eV_per_A": 0.049}, "notes_on_the_results": {"warnings": ["Sb₂Te has few states at its Fermi level, which its faces, strain or doping can therefore move, and it's calculated without spin–orbit coupling. On this k-mesh its slab shows a gap of 0.12 eV, within which that level is unsure, and the standard errors allow half of it.", "The joined cell has rearranged, moving an atom of Te in Sb₂Te by 2.3 Å and an atom of Ag in CaAg by 2.0 Å, and another search could end elsewhere.", "The crystals have begun to react or mix, and the values include that. These atoms have lost at least half of their shortest bonds to their own crystal, and are bonded to the other: 2 Te of Sb₂Te (from Sb to Ag) and 1 Sb of Sb₂Te (from Te to Ag)."]}, "run_times": ["structure search with the learned potential PET-MAD and D3 (113 atoms): 239 s on 16 vCPUs (Intel Xeon).", "r²SCAN+rVV10 relaxation of a slab in our DFT code, 4 runs (63 to 113 atoms): 36 to 601 s each on 16 vCPUs (AMD EPYC, Intel Xeon).", "r²SCAN+rVV10 single point of a slab in our DFT code, 2 runs (113 atoms): 455 to 493 s each on 60 vCPUs (Intel Xeon).", "r²SCAN+rVV10 single point of a slab in our DFT code, 2 runs (63 atoms): 100 to 218 s each on 16 vCPUs (AMD EPYC).", "r²SCAN+rVV10 relaxation of a slab in our DFT code (50 atoms): 316 s on 16 vCPUs (Intel Xeon).", "r²SCAN+rVV10 single point of a slab in our DFT code (50 atoms): 435 s on 16 vCPUs (AMD EPYC)."]}